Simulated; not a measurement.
{"formula": "FeRh2Ir", "space_group": "Cm", "property": "relaxed structure and formation energy", "method": {"name": "r²SCAN", "program": "dft", "known_error": "On magnetic metals in our tests, it missed measured formation enthalpies by 0.08 eV per atom and volumes by 2% on average. Its competing phases and elements may have used any of our builds. Put on one zero, their energies agreed within 0.13 meV per atom in nine of ten, but about one magnetic run in fifty ended in another state."}, "notes": ["A learned potential took the relaxation's first steps, and DFT finished it. No distortion of lower symmetry was looked for, except any that an order of spins or orbitals brings, so the crystal may be unstable against one.", "The values with spin–orbit coupling rest on a further run, with no atom moved and the spins started along c. All the others leave it out.", "The hull is built from a list of measured and predicted phases of these elements, in the same method. Most of those were relaxed by a learned potential and then loosely by DFT, which in a few left the potential's cell as it was.", "In our tests the cohesive energies of 22 transition metals missed by 0.4 eV per atom on average, and a compound carries its elements' errors in proportion.", "The states at the Fermi level are averaged over about 0.1 eV.", "A label such as Rh1 counts that element's sites, in the structure's order.", "The formation energy is relative to ferromagnetic bcc Fe, fcc Rh and fcc Ir.", "Our list of phases has no other structure of this formula, so none was compared.", "r²SCAN puts the magnetic metals Cr, Fe and Co too low in energy beside many of their compounds, so one that has been made can seem unstable, most of all where that element is among its competing phases. In our tests, the formation energies of CoSb, Co₂P, Zr₂Co, HfCo₂, FeGe, FeSi and Cr₃Si lay about 0.1 to 0.2 eV per atom above measured ones, but those of Pt's alloys with Cr or Fe (CrPt₃, FePt, FePt₃ and Fe₃Pt) lay about as far below.", "r²SCAN can give a metal moments that are too large, or that the real one lacks, and can choose the wrong order."], "structure": {"cell": {"a": 8.872, "b": 2.695, "c": 4.623, "beta": 101.04}, "sites": [["Fe", "2a", 0, 0, 0], ["Rh", "2a", 0.2526, 0, 0.7588], ["Rh", "2a", 0.4974, 0, 0.4965], ["Ir", "2a", 0.7468, 0, 0.2544]], "relaxed_in": "r²SCAN", "before_relaxation": {"source": "a calculated one from the Alexandria database", "space_group": "Cm", "cell": {"a": 8.931, "b": 2.712, "c": 4.663, "beta": 100.92}, "sites": [["Fe", "2a", 0, 0, 0], ["Rh", "2a", 0.2517, 0, 0.7592], ["Rh", "2a", 0.4963, 0, 0.4961], ["Ir", "2a", 0.7457, 0, 0.2522]]}}, "values": {"formation_energy_eV_per_atom": -0.1, "energy_above_hull_meV_per_atom": 32, "cohesive_energy_eV_per_atom": 5.77, "band_gap_eV": 0.0, "states_at_fermi_level_per_eV_per_atom": 0.84, "unenhanced_sommerfeld_coefficient_mJ_per_K2_per_mol_of_atoms": 1.98, "density_g_per_cm3": 13.89, "volume_Å3_per_atom": 13.56, "magnetic_order": "antiferromagnetic", "kind_of_order_is_decided_in_this_method": true, "net_moment_μB_per_formula_unit": 0.0, "formation_energy_with_spin_orbit_eV_per_atom": -0.105, "band_gap_with_spin_orbit_eV": 0.0, "states_at_fermi_level_with_spin_orbit_per_eV_per_atom": 0.85, "dimensions_of_bonding": 3, "is_polar": true, "nearest_neighbours_Å": {"Fe–Rh": 2.63, "Fe–Ir": 2.65, "Rh–Ir": 2.66}, "neighbours": {"Fe": "7 Rh (2 at 2.63, 2 at 2.67 and 3 at 2.69 Å), 3 Ir (2 at 2.65 and 1 at 2.73 Å) and 2 Fe at 2.70 Å [cuboctahedron]", "Rh1": "3 Fe (2 at 2.63 and 1 at 2.69 Å), 4 Ir (2 at 2.67 and 2 at 2.69 Å) and 5 Rh (1 at 2.68, 2 at 2.70 and 2 at 2.71 Å) [cuboctahedron]", "Rh2": "3 Ir at 2.66 Å, 4 Fe (2 at 2.67 and 2 at 2.69 Å) and 5 Rh (1 at 2.68, 2 at 2.70 and 2 at 2.71 Å) [cuboctahedron]", "Ir": "3 Fe (2 at 2.65 and 1 at 2.73 Å), 7 Rh (3 at 2.66, 2 at 2.67 and 2 at 2.69 Å) and 2 Ir at 2.70 Å [cuboctahedron]"}, "lowest_mixture_of_other_formulas": [{"formula": "FeRh", "space_group": "Pm-3m", "share_of_atoms": 0.444, "formation_energy_eV_per_atom": -0.235, "structure_is_from": "the Materials Project"}, {"formula": "RhIr2", "space_group": "Immm", "share_of_atoms": 0.333, "formation_energy_eV_per_atom": -0.027, "structure_is_from": "Alexandria"}, {"formula": "FeRh6Ir", "space_group": "Fm-3m", "share_of_atoms": 0.222, "formation_energy_eV_per_atom": -0.083, "structure_is_by_analogy": true}], "energy_above_that_mixture_meV_per_atom": 32}, "run_times": {"relaxation_and_ground_state": ["The learned potential PET-OMat, first guess at the structure, which DFT may not use (4 atoms): 10 s on 4 vCPUs (AMD EPYC).", "r²SCAN single point, 7 runs: from 12 s (4 atoms, 160 k-points, spin-polarised) to 58 s (8 atoms, 320 k-points, spin-polarised, light settings) on 4 vCPUs (Intel Xeon), summing to 3.6 min.", "r²SCAN single point, 10 runs (spin-polarised): from 24 s (16 atoms, 160 k-points, light settings) to 98 s (16 atoms, 1,080 k-points) on 16 vCPUs (Intel Xeon), summing to 8.5 min.", "r²SCAN relaxation, 7 runs (spin-polarised): from 17 s (4 atoms, 768 k-points, 6 steps) to 4.2 min (16 atoms, 1,080 k-points, 4 steps) on 16 vCPUs (Intel Xeon), summing to 11 min.", "r²SCAN single point with band energies (16 atoms, 1,080 k-points, bands at 288 k-points, spin-polarised): 4.2 min on 16 vCPUs (Intel Xeon).", "r²SCAN single point with density of states (16 atoms, 108 k-points, 864-point k-mesh for the density of states, spin-polarised): 2.3 min on 16 vCPUs (Intel Xeon).", "r²SCAN+SOC single point with density of states (16 atoms, 108 k-points, 864-point k-mesh for the density of states): 4.6 min on 16 vCPUs (Intel Xeon).", "Together these used 8.3 vCPU-hours."]}}